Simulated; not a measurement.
{"material": "amorphous P₀.₇Ti₀.₃O₂.₃₅ on Ge₇Sn", "family": "amorphous insulators on silicon, germanium and other cubic channels", "design": {"channel": "Ge7Sn", "host": "P", "guest": "Ti", "share": 0.3, "nitrogen": 0}, "what": "one periodic stack of amorphous P₀.₇Ti₀.₃O₂.₃₅ and Ge₇Sn(001), with two interfaces", "formula": "Sn12Ti12Ge76O110P28", "method": "A stack is periodic, with two abrupt interfaces on Ge₇Sn(001), and has no native oxide, interlayer, hydrogen or fixed charge. The insulator has just enough extra anions to take the electrons of the faces' cut bonds. The channel is an unstrained, ordered cell of eight atoms, and not a random alloy. The insulator was melted and quenched between the faces by the learned potential PET-MAD, with every mass set to 25 u, under restraints that keep the channel whole, its back bonds free of anions, the anions apart and the film unpolarised. Then r²SCAN relaxed it for up to about eight steps at one k-point, with the channel's inner planes held, and lined up the two sides by the potentials at their atoms. The insulator's edges are medians over 6 cells of the glass alone, which PET-MAD quenched and r²SCAN relaxed. They are from PBE0 with 1/ε∞ of exact exchange, in one snapshot of PET-MAD's zero-point and 300 K vibrations. The channel's edges are HSE06's at r²SCAN's lattice, with the valence edge raised as spin–orbit coupling raises r²SCAN's. The code is our DFT code, but for the channel's lattice and spin–orbit shift and the glass's ε∞, which are VASP's.", "check_against_measurements": {"summary": "This method failed its check, against internal photoemission from one group on 12 channels and photoemission from seven groups on silicon. Between channels, a change in the insulator's conduction edge over the channel's valence edge was 0.68 eV off (root mean square), where 0.5 was allowed and predicting no change gives 0.70. A change of insulator was 0.69 eV off for electrons, against 0.64, and 0.87 for holes, against 0.92. Without silica, both were about twice as far off as predicting no change. Against internal photoemission, the conduction edges of insulators other than silica lay 0.5 eV too low on silicon, on average, and 0.5 eV too high on germanium. Barriers for holes were 0.7 eV too high on average, and Al₂O₃'s and HfO₂'s on silicon 0.9 to 2.3 eV too high. Nine of the alloy channels weren't compared, SiGe among them. The channel's gap, which the barrier for electrons subtracts, is unchecked, as are the density, the permittivity and the bonds.", "properties": {}}, "caveats": ["The potential feels no long-range field, and it sets where the ions near the interface end up, and so the interface's dipole. Melting eight pairs again in r²SCAN moved their mean barriers by up to 0.7 eV, and the standard errors leave that out.", "A stack has a gap if r²SCAN gives it over 0.3 eV at its one k-point. The others are averaged in, and the mean is unsound if they are the majority.", "By our own rule, a cell is partly crystallised if its cations' strongest Bragg peak is over half a perfect crystal's. Glassy ones have 0.15 to 0.4 of it, and some lie between.", "The hybrid's gaps of these glasses can miss those of real films by about 2 eV either way. Silica's is 9.9 eV against a measured 8.9 (Afanas'ev and Stesmans, 2000)."], "caution": "Some of these results are doubtful; see the notes after them.", "this_stack": {"electron_barrier_ev": 2.327, "hole_barrier_ev": 3.837, "r2scan_gap_at_one_k_point_ev": 0.564}, "mean_of_all_stacks": {"electron_barrier_ev": null, "hole_barrier_ev": null, "percent_with_a_gap": 40.0}, "partly_crystallised": false, "strongest_bragg_peak_of_the_cations": 0.24, "mean_atom_of_the_channel_faces": {"bonds_to_insulator_anions": 2.25, "bonds_to_insulator_cations": 0.0, "bonds_along_the_face": 0.0, "share_with_under_four_bonds": 0.062}, "largest_force_left_ev_angstrom": 0.276, "quench_ps": 14.1, "structure_from_learned_potential": {"lattice_angstrom": [[11.592, 0.0, 0.0], [0.0, 11.592, 0.0], [0.0, 0.0, 33.592]], "sites_fractional": [["Ge", 0.0166, 0.99, 0.431], ["Ge", 0.2939, 0.3007, 0.4383], ["Ge", 0.0596, 0.5096, 0.4401], ["Ge", 0.2868, 0.8163, 0.4468], ["Ge", 0.55, 0.9407, 0.4416], ["Ge", 0.7349, 0.2612, 0.4366], ["Ge", 0.5254, 0.5221, 0.424], ["Ge", 0.735, 0.7214, 0.4203], ["Ge", 0.1403, 0.3637, 0.3903], ["Sn", 0.3515, 0.1068, 0.4011], ["Ge", 0.1315, 0.8598, 0.389], ["Sn", 0.3522, 0.6397, 0.3938], ["Ge", 0.6225, 0.3712, 0.3854], ["Sn", 0.8686, 0.1231, 0.3951], ["Ge", 0.6341, 0.8669, 0.3805], ["Sn", 0.897, 0.5991, 0.3917], ["Ge", 0.9995, 0.2515, 0.3482], ["Ge", 0.2424, 0.9909, 0.3454], ["Ge", 0.0018, 0.7464, 0.3457], ["Ge", 0.2446, 0.4975, 0.3456], ["Ge", 0.4934, 0.2384, 0.3484], ["Ge", 0.7514, 0.0026, 0.3442], ["Ge", 0.4953, 0.7482, 0.3446], ["Ge", 0.7506, 0.4925, 0.3446], ["Ge", 0.125, 0.125, 0.3034], ["Ge", 0.375, 0.375, 0.3034], ["Ge", 0.125, 0.625, 0.3034], ["Ge", 0.375, 0.875, 0.3034], ["Ge", 0.625, 0.125, 0.3034], ["Ge", 0.875, 0.375, 0.3034], ["Ge", 0.625, 0.625, 0.3034], ["Ge", 0.875, 0.875, 0.3034], ["Ge", 0.0041, 0.9959, 0.2617], ["Ge", 0.2459, 0.2541, 0.2617], ["Ge", 0.0041, 0.4959, 0.2617], ["Ge", 0.2459, 0.7541, 0.2617], ["Ge", 0.5041, 0.9959, 0.2617], ["Ge", 0.7459, 0.2541, 0.2617], ["Ge", 0.5041, 0.4959, 0.2617], ["Ge", 0.7459, 0.7541, 0.2617], ["Ge", 0.125, 0.375, 0.2171], ["Sn", 0.375, 0.125, 0.2171], ["Ge", 0.125, 0.875, 0.2171], ["Sn", 0.375, 0.625, 0.2171], ["Ge", 0.625, 0.375, 0.2171], ["Sn", 0.875, 0.125, 0.2171], ["Ge", 0.625, 0.875, 0.2171], ["Sn", 0.875, 0.625, 0.2171], ["Ge", 0.0041, 0.2541, 0.1725], ["Ge", 0.2459, 0.9959, 0.1725], ["Ge", 0.0041, 0.7541, 0.1725], ["Ge", 0.2459, 0.4959, 0.1725], ["Ge", 0.5041, 0.2541, 0.1725], ["Ge", 0.7459, 0.9959, 0.1725], ["Ge", 0.5041, 0.7541, 0.1725], ["Ge", 0.7459, 0.4959, 0.1725], ["Ge", 0.125, 0.125, 0.1308], ["Ge", 0.375, 0.375, 0.1308], ["Ge", 0.125, 0.625, 0.1308], ["Ge", 0.375, 0.875, 0.1308], ["Ge", 0.625, 0.125, 0.1308], ["Ge", 0.875, 0.375, 0.1308], ["Ge", 0.625, 0.625, 0.1308], ["Ge", 0.875, 0.875, 0.1308], ["Ge", 0.0056, 0.9977, 0.0869], ["Ge", 0.2384, 0.2564, 0.0889], ["Ge", 0.0045, 0.5008, 0.0884], ["Ge", 0.2523, 0.7498, 0.087], ["Ge", 0.4926, 0.0077, 0.0868], ["Ge", 0.7502, 0.2507, 0.0877], ["Ge", 0.4999, 0.5053, 0.0887], ["Ge", 0.7364, 0.7619, 0.0895], ["Ge", 0.0918, 0.3489, 0.0459], ["Sn", 0.3594, 0.1417, 0.0353], ["Ge", 0.1448, 0.8883, 0.0436], ["Sn", 0.3746, 0.6241, 0.0366], ["Ge", 0.6351, 0.3897, 0.0486], ["Sn", 0.8831, 0.1308, 0.0392], ["Ge", 0.5981, 0.8656, 0.0453], ["Sn", 0.8888, 0.657, 0.047], ["Ge", 0.0184, 0.1728, 0.9785], ["Ge", 0.2495, 0.9938, 0.9878], ["Ge", 0.0302, 0.7657, 0.9958], ["Ge", 0.2492, 0.4443, 0.0081], ["Ge", 0.5056, 0.3587, 0.9923], ["Ge", 0.7269, 0.9893, 0.0063], ["Ge", 0.4681, 0.7857, 0.9837], ["Ge", 0.7691, 0.5113, 0.0076], ["O", 0.2222, 0.4767, 0.9556], ["O", 0.6931, 0.1639, 0.9132], ["O", 0.2055, 0.2518, 0.4802], ["P", 0.6336, 0.1706, 0.7215], ["P", 0.4435, 0.5429, 0.5817], ["O", 0.3657, 0.7087, 0.482], ["P", 0.41, 0.6031, 0.7416], ["P", 0.5595, 0.1475, 0.4928], ["O", 0.5084, 0.5907, 0.6148], ["P", 0.8126, 0.9026, 0.4811], ["O", 0.9509, 0.7364, 0.5492], ["Ti", 0.9993, 0.3648, 0.65], ["O", 0.2674, 0.8026, 0.6599], ["O", 0.0627, 0.6865, 0.613], ["P", 0.7961, 0.7267, 0.8803], ["O", 0.3903, 0.8801, 0.542], ["O", 0.211, 0.8619, 0.4909], ["O", 0.6012, 0.0775, 0.6888], ["Ti", 0.7782, 0.7647, 0.5609], ["O", 0.4997, 0.4443, 0.5568], ["O", 0.1393, 0.0666, 0.4511], ["O", 0.3409, 0.8651, 0.9788], ["O", 0.9934, 0.8786, 0.813], ["P", 0.5766, 0.5704, 0.9432], ["O", 0.6301, 0.4239, 0.6663], ["O", 0.7939, 0.4784, 0.7683], ["O", 0.4894, 0.4813, 0.9608], ["O", 0.0298, 0.4938, 0.9236], ["P", 0.1292, 0.145, 0.4906], ["Ti", 0.7773, 0.5077, 0.8666], ["O", 0.8865, 0.1257, 0.7732], ["O", 0.5503, 0.2661, 0.9531], ["O", 0.594, 0.4293, 0.7591], ["O", 0.6604, 0.9663, 0.8909], ["P", 0.9253, 0.4701, 0.7858], ["Ti", 0.5055, 0.4255, 0.7101], ["O", 0.6562, 0.238, 0.6315], ["O", 0.1729, 0.057, 0.6693], ["O", 0.1763, 0.9603, 0.9391], ["O", 0.732, 0.2795, 0.7902], ["O", 0.1066, 0.687, 0.686], ["O", 0.9866, 0.4775, 0.4873], ["O", 0.0944, 0.6316, 0.9785], ["O", 0.5475, 0.8875, 0.9478], ["P", 0.0019, 0.6634, 0.655], ["P", 0.0423, 0.0919, 0.666], ["O", 0.1313, 0.8422, 0.5684], ["O", 0.4856, 0.1023, 0.8942], ["O", 0.5715, 0.0572, 0.5225], ["O", 0.3267, 0.4734, 0.5966], ["O", 0.2737, 0.5916, 0.6518], ["O", 0.9987, 0.3375, 0.6999], ["O", 0.737, 0.9858, 0.4579], ["O", 0.4434, 0.966, 0.6597], ["O", 0.7882, 0.0646, 0.6396], ["O", 0.8663, 0.0372, 0.8458], ["O", 0.6034, 0.652, 0.4306], ["P", 0.8283, 0.4698, 0.574], ["Ti", 0.9091, 0.2363, 0.7358], ["O", 0.9573, 0.3433, 0.7755], ["P", 0.2397, 0.6903, 0.6802], ["Ti", 0.4437, 0.3928, 0.508], ["P", 0.0676, 0.7273, 0.5672], ["O", 0.1782, 0.6454, 0.9075], ["O", 0.8878, 0.4513, 0.9778], ["P", 0.8537, 0.4525, 0.4871], ["O", 0.2963, 0.6738, 0.7204], ["P", 0.9412, 0.9307, 0.848], ["O", 0.7989, 0.5961, 0.5717], ["O", 0.7185, 0.4144, 0.5959], ["O", 0.9723, 0.5401, 0.659], ["O", 0.7579, 0.933, 0.7842], ["O", 0.8227, 0.9152, 0.7131], ["P", 0.7105, 0.3603, 0.6394], ["Ti", 0.2844, 0.9626, 0.6459], ["O", 0.3817, 0.4036, 0.6658], ["O", 0.1685, 0.5998, 0.4608], ["O", 0.2738, 0.9874, 0.5973], ["O", 0.0088, 0.1711, 0.5001], ["O", 0.8474, 0.3444, 0.4597], ["O", 0.9967, 0.1196, 0.7077], ["Ti", 0.2417, 0.9315, 0.5397], ["O", 0.3592, 0.3247, 0.0019], ["P", 0.5722, 0.9867, 0.6565], ["P", 0.6639, 0.1971, 0.9575], ["O", 0.5025, 0.5927, 0.7076], ["O", 0.527, 0.0958, 0.4494], ["Ti", 0.2578, 0.6081, 0.5072], ["O", 0.7489, 0.1486, 0.5698], ["P", 0.6634, 0.8881, 0.9281], ["O", 0.038, 0.9471, 0.883], ["O", 0.384, 0.9379, 0.4329], ["O", 0.6304, 0.5319, 0.9048], ["Ti", 0.4881, 0.7737, 0.5235], ["Ti", 0.8323, 0.9087, 0.6542], ["P", 0.6926, 0.4029, 0.7873], ["O", 0.1635, 0.142, 0.9869], ["O", 0.8323, 0.3457, 0.6529], ["O", 0.6488, 0.1229, 0.8424], ["O", 0.9984, 0.5613, 0.7704], ["O", 0.7443, 0.6685, 0.8443], ["O", 0.3021, 0.4603, 0.5079], ["O", 0.7813, 0.548, 0.4727], ["O", 0.7549, 0.2183, 0.7123], ["O", 0.201, 0.078, 0.5227], ["O", 0.6227, 0.7507, 0.5511], ["P", 0.0484, 0.9512, 0.9292], ["Ti", 0.7583, 0.0962, 0.7999], ["O", 0.9837, 0.9798, 0.6508], ["O", 0.3743, 0.4729, 0.7419], ["O", 0.8198, 0.413, 0.5307], ["O", 0.7627, 0.257, 0.9763], ["O", 0.529, 0.4662, 0.4735], ["O", 0.8969, 0.476, 0.8321], ["O", 0.029, 0.1971, 0.6385], ["P", 0.2882, 0.4566, 0.6412], ["O", 0.7955, 0.8946, 0.5258], ["O", 0.6516, 0.8863, 0.661], ["O", 0.6703, 0.4484, 0.8299], ["O", 0.9123, 0.7513, 0.664], ["O", 0.1445, 0.637, 0.5467], ["O", 0.6327, 0.1028, 0.7599], ["O", 0.8584, 0.6323, 0.9023], ["O", 0.9781, 0.0567, 0.9428], ["O", 0.6944, 0.7692, 0.9092], ["O", 0.997, 0.8399, 0.9481], ["O", 0.8016, 0.8426, 0.6054], ["P", 0.9352, 0.4068, 0.9379], ["O", 0.5029, 0.6807, 0.9418], ["O", 0.8619, 0.8392, 0.8733], ["O", 0.5909, 0.0478, 0.6146], ["O", 0.7926, 0.777, 0.4658], ["O", 0.6264, 0.0891, 0.9817], ["O", 0.7613, 0.9187, 0.957], ["O", 0.5381, 0.2589, 0.7157], ["P", 0.708, 0.1242, 0.6096], ["P", 0.8074, 0.85, 0.753], ["O", 0.171, 0.4027, 0.641], ["O", 0.6659, 0.2263, 0.4829], ["O", 0.396, 0.6325, 0.5506], ["O", 0.9396, 0.4308, 0.5917], ["O", 0.4597, 0.2346, 0.502], ["O", 0.8437, 0.3999, 0.9059], ["O", 0.4336, 0.6674, 0.7776], ["P", 0.1381, 0.5707, 0.9392], ["O", 1.0, 0.2921, 0.9438], ["P", 0.6063, 0.095, 0.8834], ["O", 0.5508, 0.8458, 0.4813], ["O", 0.6733, 0.5917, 0.9752], ["O", 0.9439, 0.928, 0.4735]]}, "structure_after_r2scan": {"lattice_angstrom": [[11.592, 0.0, 0.0], [0.0, 11.592, 0.0], [0.0, 0.0, 33.592]], "sites_fractional": [["Ge", 0.0118, 0.9914, 0.4289], ["Ge", 0.2932, 0.3015, 0.4409], ["Ge", 0.0607, 0.5046, 0.4392], ["Ge", 0.276, 0.8142, 0.4377], ["Ge", 0.5331, 0.9356, 0.4381], ["Ge", 0.7333, 0.2606, 0.4365], ["Ge", 0.5286, 0.519, 0.4255], ["Ge", 0.7354, 0.7178, 0.4249], ["Ge", 0.144, 0.3607, 0.3899], ["Sn", 0.3467, 0.1187, 0.3979], ["Ge", 0.1262, 0.8697, 0.3863], ["Sn", 0.3591, 0.6351, 0.3957], ["Ge", 0.6249, 0.3737, 0.3854], ["Sn", 0.8647, 0.1241, 0.3953], ["Ge", 0.6384, 0.8625, 0.3819], ["Sn", 0.9003, 0.6062, 0.3928], ["Ge", 0.9999, 0.2521, 0.3476], ["Ge", 0.2441, 0.9951, 0.3436], ["Ge", 0.0027, 0.7489, 0.3445], ["Ge", 0.2447, 0.4994, 0.3459], ["Ge", 0.4941, 0.2406, 0.3477], ["Ge", 0.7502, 0.0008, 0.344], ["Ge", 0.4963, 0.7479, 0.3449], ["Ge", 0.7543, 0.4955, 0.3451], ["Ge", 0.125, 0.125, 0.3034], ["Ge", 0.375, 0.375, 0.3034], ["Ge", 0.125, 0.625, 0.3034], ["Ge", 0.375, 0.875, 0.3034], ["Ge", 0.625, 0.125, 0.3034], ["Ge", 0.875, 0.375, 0.3034], ["Ge", 0.625, 0.625, 0.3034], ["Ge", 0.875, 0.875, 0.3034], ["Ge", 0.0041, 0.9959, 0.2617], ["Ge", 0.2459, 0.2541, 0.2617], ["Ge", 0.0041, 0.4959, 0.2617], ["Ge", 0.2459, 0.7541, 0.2617], ["Ge", 0.5041, 0.9959, 0.2617], ["Ge", 0.7459, 0.2541, 0.2617], ["Ge", 0.5041, 0.4959, 0.2617], ["Ge", 0.7459, 0.7541, 0.2617], ["Ge", 0.125, 0.375, 0.2171], ["Sn", 0.375, 0.125, 0.2171], ["Ge", 0.125, 0.875, 0.2171], ["Sn", 0.375, 0.625, 0.2171], ["Ge", 0.625, 0.375, 0.2171], ["Sn", 0.875, 0.125, 0.2171], ["Ge", 0.625, 0.875, 0.2171], ["Sn", 0.875, 0.625, 0.2171], ["Ge", 0.0041, 0.2541, 0.1725], ["Ge", 0.2459, 0.9959, 0.1725], ["Ge", 0.0041, 0.7541, 0.1725], ["Ge", 0.2459, 0.4959, 0.1725], ["Ge", 0.5041, 0.2541, 0.1725], ["Ge", 0.7459, 0.9959, 0.1725], ["Ge", 0.5041, 0.7541, 0.1725], ["Ge", 0.7459, 0.4959, 0.1725], ["Ge", 0.125, 0.125, 0.1308], ["Ge", 0.375, 0.375, 0.1308], ["Ge", 0.125, 0.625, 0.1308], ["Ge", 0.375, 0.875, 0.1308], ["Ge", 0.625, 0.125, 0.1308], ["Ge", 0.875, 0.375, 0.1308], ["Ge", 0.625, 0.625, 0.1308], ["Ge", 0.875, 0.875, 0.1308], ["Ge", 0.0042, 0.9957, 0.0877], ["Ge", 0.2344, 0.2582, 0.0903], ["Ge", 0.0043, 0.5007, 0.0889], ["Ge", 0.2508, 0.7497, 0.0875], ["Ge", 0.4945, 0.0083, 0.0864], ["Ge", 0.751, 0.2484, 0.0888], ["Ge", 0.5005, 0.5053, 0.0888], ["Ge", 0.7353, 0.7628, 0.0898], ["Ge", 0.0858, 0.3458, 0.047], ["Sn", 0.3464, 0.1358, 0.0377], ["Ge", 0.1391, 0.8832, 0.0447], ["Sn", 0.3683, 0.6182, 0.0376], ["Ge", 0.6326, 0.3819, 0.0498], ["Sn", 0.8764, 0.1228, 0.0401], ["Ge", 0.5942, 0.8608, 0.045], ["Sn", 0.8824, 0.6509, 0.0471], ["Ge", 0.0175, 0.1741, 0.9834], ["Ge", 0.2459, 0.9839, 0.9895], ["Ge", 0.0272, 0.7567, 0.9982], ["Ge", 0.2457, 0.4378, 0.0124], ["Ge", 0.5026, 0.3482, 0.9946], ["Ge", 0.7199, 0.9854, 0.0068], ["Ge", 0.4616, 0.7741, 0.9867], ["Ge", 0.7621, 0.5044, 0.0094], ["O", 0.2159, 0.4616, 0.9596], ["O", 0.6788, 0.155, 0.9129], ["O", 0.1895, 0.2538, 0.479], ["P", 0.6363, 0.1754, 0.7201], ["P", 0.4502, 0.5348, 0.5821], ["O", 0.3765, 0.6888, 0.484], ["P", 0.418, 0.6145, 0.7406], ["P", 0.5583, 0.1388, 0.4917], ["O", 0.5169, 0.5774, 0.6157], ["P", 0.818, 0.9033, 0.4804], ["O", 0.957, 0.7385, 0.5465], ["Ti", 0.0009, 0.3769, 0.6513], ["O", 0.2749, 0.8109, 0.6552], ["O", 0.0674, 0.6937, 0.6111], ["P", 0.7903, 0.7218, 0.8823], ["O", 0.3926, 0.8688, 0.5417], ["O", 0.2216, 0.8517, 0.4865], ["O", 0.6188, 0.0791, 0.6875], ["Ti", 0.7829, 0.7684, 0.5563], ["O", 0.5032, 0.4352, 0.5569], ["O", 0.1353, 0.0657, 0.4492], ["O", 0.3337, 0.8543, 0.9817], ["O", 0.9935, 0.8763, 0.817], ["P", 0.5712, 0.5629, 0.9457], ["O", 0.6328, 0.433, 0.6685], ["O", 0.7848, 0.4712, 0.7708], ["O", 0.4867, 0.4751, 0.9656], ["O", 0.0253, 0.488, 0.9272], ["P", 0.1296, 0.1377, 0.4898], ["Ti", 0.7699, 0.5025, 0.869], ["O", 0.8816, 0.1284, 0.7729], ["O", 0.5352, 0.2565, 0.9538], ["O", 0.5852, 0.4175, 0.7623], ["O", 0.6478, 0.9555, 0.892], ["P", 0.9161, 0.4674, 0.7881], ["Ti", 0.5044, 0.4279, 0.7104], ["O", 0.6611, 0.2492, 0.6335], ["O", 0.175, 0.0659, 0.6665], ["O", 0.1699, 0.9544, 0.9413], ["O", 0.7262, 0.275, 0.7968], ["O", 0.1171, 0.6955, 0.6838], ["O", 0.9884, 0.473, 0.4868], ["O", 0.0947, 0.6228, 0.9822], ["O", 0.5418, 0.8775, 0.9511], ["P", 0.0091, 0.6751, 0.6533], ["P", 0.045, 0.1018, 0.6647], ["O", 0.1356, 0.847, 0.5653], ["O", 0.473, 0.0909, 0.8943], ["O", 0.5755, 0.0477, 0.5208], ["O", 0.3319, 0.4652, 0.5976], ["O", 0.2833, 0.5977, 0.6499], ["O", 0.9985, 0.3468, 0.7015], ["O", 0.7496, 0.9858, 0.4554], ["O", 0.4462, 0.9818, 0.66], ["O", 0.7904, 0.0732, 0.6315], ["O", 0.8579, 0.0334, 0.8463], ["O", 0.6039, 0.6487, 0.4346], ["P", 0.8324, 0.4743, 0.5739], ["Ti", 0.9136, 0.2397, 0.7351], ["O", 0.9529, 0.3425, 0.7774], ["P", 0.2497, 0.7003, 0.6768], ["Ti", 0.4451, 0.3819, 0.5085], ["P", 0.0736, 0.7306, 0.5645], ["O", 0.1814, 0.6329, 0.9116], ["O", 0.8823, 0.4441, 0.9804], ["P", 0.8561, 0.4472, 0.4872], ["O", 0.3107, 0.6885, 0.7166], ["P", 0.9342, 0.9286, 0.8504], ["O", 0.8061, 0.6, 0.5692], ["O", 0.7218, 0.426, 0.5975], ["O", 0.9768, 0.5526, 0.6591], ["O", 0.7564, 0.9352, 0.7803], ["O", 0.8155, 0.9286, 0.7083], ["P", 0.7135, 0.3722, 0.6408], ["Ti", 0.289, 0.9732, 0.6427], ["O", 0.3818, 0.4076, 0.6681], ["O", 0.174, 0.5906, 0.4593], ["O", 0.2815, 0.9936, 0.5943], ["O", 0.0114, 0.1488, 0.5046], ["O", 0.8484, 0.3357, 0.4618], ["O", 0.002, 0.1257, 0.7074], ["Ti", 0.2484, 0.924, 0.5343], ["O", 0.3569, 0.3171, 0.0067], ["P", 0.5745, 0.9986, 0.6537], ["P", 0.6514, 0.1906, 0.957], ["O", 0.5155, 0.5951, 0.709], ["O", 0.5245, 0.0895, 0.4482], ["Ti", 0.2648, 0.6009, 0.5059], ["O", 0.7323, 0.1772, 0.5663], ["P", 0.6549, 0.8805, 0.9299], ["O", 0.0235, 0.9496, 0.8876], ["O", 0.3771, 0.935, 0.4268], ["O", 0.6247, 0.5206, 0.9079], ["Ti", 0.4887, 0.7647, 0.5206], ["Ti", 0.8334, 0.9178, 0.6485], ["P", 0.6842, 0.3966, 0.7905], ["O", 0.163, 0.1397, 0.9898], ["O", 0.8346, 0.3598, 0.6553], ["O", 0.6368, 0.1075, 0.842], ["O", 0.9854, 0.5627, 0.7735], ["O", 0.7365, 0.6621, 0.847], ["O", 0.3057, 0.4516, 0.5093], ["O", 0.782, 0.5409, 0.4725], ["O", 0.7571, 0.2292, 0.714], ["O", 0.2173, 0.073, 0.5175], ["O", 0.631, 0.7487, 0.5469], ["P", 0.0406, 0.9466, 0.9335], ["Ti", 0.7548, 0.0982, 0.7995], ["O", 0.983, 0.9931, 0.6489], ["O", 0.3759, 0.4869, 0.7416], ["O", 0.8242, 0.4119, 0.5317], ["O", 0.7484, 0.2554, 0.9747], ["O", 0.5312, 0.4529, 0.4734], ["O", 0.889, 0.4704, 0.8345], ["O", 0.0299, 0.211, 0.6393], ["P", 0.2914, 0.4605, 0.6417], ["O", 0.8075, 0.907, 0.5256], ["O", 0.6517, 0.8956, 0.6541], ["O", 0.6617, 0.447, 0.8326], ["O", 0.9228, 0.766, 0.6628], ["O", 0.1514, 0.6399, 0.5457], ["O", 0.6313, 0.1098, 0.7588], ["O", 0.8544, 0.6286, 0.9042], ["O", 0.9731, 0.0479, 0.9512], ["O", 0.689, 0.7615, 0.9119], ["O", 0.9928, 0.8313, 0.9507], ["O", 0.8081, 0.8428, 0.6025], ["P", 0.9297, 0.4006, 0.9404], ["O", 0.4963, 0.6713, 0.9435], ["O", 0.8523, 0.8358, 0.8746], ["O", 0.5859, 0.0675, 0.6131], ["O", 0.7818, 0.7747, 0.472], ["O", 0.6175, 0.084, 0.9827], ["O", 0.7545, 0.9164, 0.9575], ["O", 0.5388, 0.26, 0.7121], ["P", 0.7039, 0.1411, 0.6063], ["P", 0.8008, 0.8582, 0.7467], ["O", 0.1724, 0.4117, 0.6439], ["O", 0.661, 0.2219, 0.4815], ["O", 0.4015, 0.6261, 0.5531], ["O", 0.9422, 0.4355, 0.5929], ["O", 0.457, 0.2226, 0.5025], ["O", 0.8391, 0.3967, 0.9081], ["O", 0.4398, 0.6809, 0.7762], ["P", 0.1368, 0.5592, 0.9428], ["O", 0.9917, 0.2843, 0.9456], ["P", 0.5934, 0.0832, 0.883], ["O", 0.5425, 0.8459, 0.479], ["O", 0.6693, 0.5883, 0.977], ["O", 0.9502, 0.9091, 0.4692]]}, "definitions": "The barrier for holes is the channel's valence edge less the insulator's, and that for electrons is the insulator's conduction edge less the channel's. By our own rule, the glass's valence edge passes over one filled level for every 20 anions, which in oxides usually puts it 0.2 to 0.7 eV under the highest, and with nitrogen can put it further. Its conduction edge passes over up to as many empty levels that are spread over fewer than ten atoms.", "notes_on_the_results": {"caveats": ["The channel has next to no gap in this calculation, and any that the real one has would lower the barrier for electrons."], "why_null": "Most of this design's stacks have no gap, so charge can cross their interfaces and pin the line-up. The mean barriers are left null, as are those of each stack with no gap."}, "run_times": ["r²SCAN and HSE06 on the channel's crystal in our DFT code (8 atoms): 55 s on 16 vCPUs (Intel Xeon).", "melt, quench and vibrations of the glass with PET-MAD, 6 runs (107 atoms): 1,302 to 2,799 s each on 4 vCPUs (AMD EPYC, Intel Xeon).", "r²SCAN relaxation of the glass in our DFT code, 6 runs (107 atoms): 359 to 962 s each on 16 vCPUs (AMD EPYC).", "levels of the glass in our DFT code, once with HSE06 and twice with dielectric-dependent PBE0, 6 runs (107 atoms): 219 to 554 s each on 16 vCPUs (AMD EPYC, Intel Xeon).", "melt and quench of the insulator on the channel with PET-MAD, 10 runs (238 atoms): 815 to 1,969 s each on 16 vCPUs (AMD EPYC, Intel Xeon).", "r²SCAN relaxation of the stack in our DFT code, 10 runs (238 atoms): 345 to 778 s each on 16 vCPUs (AMD EPYC, Intel Xeon)."]}